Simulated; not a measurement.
{"formula": "CaZrTiIr2", "space_group": "I-4m2", "property": "Mössbauer parameters", "of": {"nucleus": "193Ir"}, "method": {"name": "r²SCAN", "program": "dft", "known_error": "These runs use's own PAW data, which differ from the ground state's."}, "notes": ["Spin–orbit coupling is left out, which can move the gradients at and beside Ir. In our tests it moved some heavy elements' by next to nothing, and Bi's in Bi₂Se₃ by over half."], "structure": {"cell": {"a": 4.369, "c": 10.969}, "sites": [["Ca", "2a", 0, 0, 0], ["Zr", "2c", 0, 0.5, 0.25], ["Ti", "2d", 0, 0.5, 0.75], ["Ir", "4e", 0, 0, 0.3827]], "relaxed_in": "r²SCAN", "starting_structure": "a calculated one from the Open Quantum Materials Database"}, "values": {"sites": {"Ir": {"isomer_shift_mm_per_s": 2.83, "quadrupole_splitting_mm_per_s": -4.35, "Vzz_1e21_V_per_m2": -28.0, "asymmetry": 0.22, "Vzz_axis": "along c (towards a neighbouring Ir)"}}}, "ground_state": {"method": "r²SCAN", "program": "dft", "energy_above_hull_meV_per_atom": 44, "magnetic_order": "none"}, "notes_on_the_results": {"notes": ["The parameters are for atoms at rest. Velocities are for the γ ray of 73 keV. The splitting has the sign of eQVzz, for the ground level's tabulated quadrupole moment Q of +751 mb (Stone, IAEA, INDC(NDS)-0833, 2021).", "By Löwdin's projections in the DFT code, Ir's d orbitals hold 8.06 electrons, and dxy + dx²−y² − (dxz + dyz)/2 − dz² is +0.07, with z along the axis of Vzz. These counts move charge from anions to cations, so they compare only between sites with like neighbours, and to about 0.03 electron. A positive imbalance makes Vzz more positive, but uneven p orbitals, which aren't counted, often outweigh it.", "The isomer shift is against Ir metal, from the density at the nucleus by a straight line that is fitted to the measured shifts of 7 sites. So few sites make the known error itself unsure, and five of them are complex ions, which we calculated in salts of our own choice."]}, "run_times": {"this_property": ["r²SCAN single point with electric field gradients (5 atoms, 4,000 k-points): 42 s on 4 vCPUs (Intel Xeon).", "r²SCAN single point with electric field gradients on a coarser k-mesh as a check (5 atoms, 1,944 k-points): 50 s on 4 vCPUs (Intel Xeon).", "r²SCAN single point (5 atoms, 864 k-points): 16 s on 4 vCPUs (AMD EPYC).", "Together these used 7.2 vCPU-minutes."]}}